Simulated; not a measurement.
{"formula": "Sr2HfIrO6", "space_group": "Fm-3m", "property": "Bader charges", "method": {"name": "r²SCAN, with Bader's analysis of the density", "program": "our DFT code", "known_error": "In our tests on over 100 crystals, our DFT code's and VASP's mean charges of an element differed by 0.01 e in the median, and by about 0.3 e at most, in perchlorates, where our DFT code's match a calculation with all the electrons."}, "notes": ["A Bader charge is not an oxidation state: in a salt it's usually smaller, and in an alloy it also counts how the atoms share the space.", "Our own script averages the atoms' charges, and gives any maximum of the density on a bond between two like atoms of a non-metal or metalloid to those atoms.", "Electrons between the atoms, as in an electride, count as an atom's unless the density has a maximum there.", "The values leave out spin–orbit coupling.", "The remaining notes are on the crystal's structure and ground state.", "Without a U, r²SCAN can turn an insulating oxide or halide with moments into a metal.", "The magnetic orders were compared without spin–orbit coupling, which is strong on Ir, and can change which is lowest.", "r²SCAN can give a metal moments that are too large, or that the real one lacks, and can choose the wrong order."], "caution": "The crystal's structure or ground state is in some doubt; see the notes after the results.", "values": {"mean_charges_e": {"Sr": 1.64, "Hf": 2.63, "Ir": 1.82, "O": -1.29}, "mean_basin_volumes_Å3": {"Sr": 16.5, "Hf": 9.5, "Ir": 11.5, "O": 12.7}}, "structure": {"cell": {"a": 8.049}, "sites": [["Sr", "8c", 0.25, 0.25, 0.25], ["Hf", "4a", 0, 0, 0], ["Ir", "4b", 0.5, 0.5, 0.5], ["O", "24e", 0.2536, 0, 0]], "relaxed_in": "r²SCAN", "starting_structure": "a calculated one from the Alexandria database"}, "ground_state": {"method": "r²SCAN", "program": "our DFT code", "energy_above_hull_meV_per_atom": 14, "magnetic_order": "ferromagnetic"}, "notes_on_the_results": {"notes": ["The remaining notes are on the crystal's structure and ground state.", "The Ir ions lie on a symmetry axis and, by a rough count from the net moment, may have their d level partly filled. Uniform strains that split it led to no clearly lower state, but no run started from a Jahn–Teller distortion that alternates from ion to ion. So r²SCAN could have missed a gap that needs such a distortion, or an order of the orbitals or charges.", "Spin–orbit coupling takes the ground state's largest spin moment from 0.45 to 0.14 μB."]}, "run_times": {"this_property": ["Our DFT code, r²SCAN single point with Bader charges (10 atoms, 1,024 k-points, spin-polarised): 34 s on 4 vCPUs (AMD EPYC)."]}}